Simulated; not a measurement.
{"formula": "TaNb2In", "space_group": "P4/mmm", "property": "orbital make-up of the electronic states", "method": {"name": "r²SCAN, with Löwdin's projections of the states", "program": "our DFT code", "known_error": "In our tests on 61 crystals, our DFT code and VASP agreed within 0.05 eV on a centre and 1 point on a share nine times in ten, but another choice of orbitals often changes a share by 10 to 60% of itself, and typically moves a centre by 0.1 eV, or by 0.3 for an early metal's d and 0.7 for a metal's p."}, "notes": ["Our DFT code projects the states on free atoms' orbitals, made orthogonal by Löwdin's method, and our own script averages over energy, so counts and shares are approximate.", "A shell's centre is the mean energy of the middle 80% of its filled states, over all its element's atoms, and its marks are the means around their 10% and 90% points. Its count includes its share of the bonds, so a formally empty shell has one too.", "Energies are from the Fermi level, and states are counted down to −17 eV. A shell may have gaps between its marks, so its centre is a mean and needn't be a level. Weight in a distant band can pull a mark far out, and the centre too.", "Densities of states are of both spins, and are converged to about 5%, except beside narrow peaks and in dips. Those at the Fermi level are averaged over about 0.1 eV, so beside a steep edge they take in its tail.", "The rest of the states lies in shells that aren't named, such as most elements' outer s, or in no orbital, as between the atoms. Most metals' empty p shells aren't projected on, so their neighbours' counts and shares take in part of that weight.", "These states are calculated without spin–orbit coupling, which would split In 5p and Ta 5d."], "structure": {"cell": {"a": 3.428, "c": 6.401}, "sites": [["Ta", "1a", 0, 0, 0], ["Nb", "2h", 0.5, 0.5, 0.2315], ["In", "1b", 0, 0, 0.5]], "relaxed_in": "r²SCAN", "starting_structure": "a calculated one from the Alexandria database"}, "values": {"filled_shells": {"Ta 5d": {"electrons_per_atom": 4.0, "centre_eV": -1.92, "lower_mark_eV": -3.7, "upper_mark_eV": -0.7}, "Nb 4d": {"electrons_per_atom": 4.3, "centre_eV": -2.02, "lower_mark_eV": -4.3, "upper_mark_eV": -0.6}, "In 5s": {"electrons_per_atom": 1.0, "centre_eV": -6.48, "lower_mark_eV": -8.2, "upper_mark_eV": -3.5}, "In 5p": {"electrons_per_atom": 2.3, "centre_eV": -2.81, "lower_mark_eV": -6.0, "upper_mark_eV": -0.7}}, "states_at_the_fermi_level_per_eV_per_atom": 0.52, "mean_states_per_eV_per_atom_in_ranges_from_the_fermi_level": {"−1.5 to 0 eV": 0.98, "−0.3 to 0 eV": 0.41, "0 to 0.3 eV": 0.69, "0 to 1.5 eV": 0.82}, "shares_at_the_fermi_level_percent": {"Nb 4d": 59, "Ta 5d": 21, "In 5p": 10, "In 5s": 1, "the rest": 10}, "states_at_the_fermi_level_per_eV_per_atom_of_its_element": {"Ta 5d": 0.43, "Nb 4d": 0.61, "In 5s": 0.015, "In 5p": 0.2}}, "ground_state": {"method": "r²SCAN", "program": "our DFT code", "energy_above_hull_meV_per_atom": 4, "magnetic_order": "none"}, "notes_on_the_results": {"notes": ["Within 1.5 eV of the Fermi level the density of states, per eV and atom and averaged over about 0.1 eV, is highest (1.61) at −1.30 eV. It stays above half of that from −1.88 to −0.78 eV, which reaches beyond those 1.5 eV. Within 1.5 eV of the Fermi level it is lowest (0.38) at −0.15 eV."]}, "run_times": {"this_property": ["Our DFT code, r²SCAN single point with density of states (4 atoms, 600 k-points, 3,610-point k-mesh for the density of states): 21 s on 4 vCPUs (AMD EPYC)."]}}